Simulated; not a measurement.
{"formula": "Zr4C2Bi", "space_group": "R-3m", "property": "orbital make-up of the electronic states", "method": {"name": "r²SCAN, with Löwdin's projections of the states", "program": "our DFT code", "known_error": "In our tests on 61 crystals, our DFT code and VASP agreed within 0.05 eV on a centre and 1 point on a share nine times in ten, but another choice of orbitals often changes a share by 10 to 60% of itself, and typically moves a centre by 0.1 eV, or by 0.3 for an early metal's d and 0.7 for a metal's p."}, "notes": ["Our DFT code projects the states on free atoms' orbitals, made orthogonal by Löwdin's method, and our own script averages over energy, so counts and shares are approximate.", "A shell's centre is the mean energy of the middle 80% of its filled states, over all its element's atoms, and its marks are the means around their 10% and 90% points. Its count includes its share of the bonds, so a formally empty shell has one too.", "Energies are from the Fermi level, and states are counted down to −17 eV. A shell may have gaps between its marks, so its centre is a mean and needn't be a level. Weight in a distant band can pull a mark far out, and the centre too.", "Densities of states are of both spins, and are converged to about 5%, except beside narrow peaks and in dips. Those at the Fermi level are averaged over about 0.1 eV, so beside a steep edge they take in its tail.", "The rest of the states lies in shells that aren't named, such as most elements' outer s, or in no orbital, as between the atoms. Most metals' empty p shells aren't projected on, so their neighbours' counts and shares take in part of that weight.", "These states are calculated without spin–orbit coupling, which would split Bi 6p."], "caution": "The crystal's structure or ground state is in some doubt; see the notes after the results.", "structure": {"cell": {"a": 3.411, "c": 38.128}, "sites": [["Zr", "6c", 0, 0, 0.1296], ["Zr", "6c", 0, 0, 0.268], ["C", "6c", 0, 0, 0.4292], ["Bi", "3a", 0, 0, 0]], "relaxed_in": "r²SCAN", "starting_structure": "a calculated one from the Alexandria database"}, "values": {"filled_shells": {"Zr 4d": {"electrons_per_atom": 2.9, "centre_eV": -2.52, "lower_mark_eV": null, "upper_mark_eV": -0.5}, "C 2p": {"electrons_per_atom": 3.3, "centre_eV": -3.43, "lower_mark_eV": -4.6, "upper_mark_eV": -2.5}, "Bi 6s": {"electrons_per_atom": 1.7, "centre_eV": -11.82, "lower_mark_eV": -13.5, "upper_mark_eV": -7.6}, "Bi 6p": {"electrons_per_atom": 3.5, "centre_eV": -3.66, "lower_mark_eV": null, "upper_mark_eV": -1.1}}, "states_at_the_fermi_level_per_eV_per_atom": 0.43, "mean_states_per_eV_per_atom_in_ranges_from_the_fermi_level": {"−1.5 to 0 eV": 0.55, "−0.3 to 0 eV": 0.4, "0 to 0.3 eV": 0.56, "0 to 1.5 eV": 0.62}, "shares_at_the_fermi_level_percent": {"Zr 4d": 73, "Bi 6p": 12, "C 2p": 6, "Bi 6s": 1, "the rest": 7}, "states_at_the_fermi_level_per_eV_per_atom_of_its_element": {"Zr 4d": 0.55, "C 2p": 0.089, "Bi 6s": 0.029, "Bi 6p": 0.37}}, "ground_state": {"method": "r²SCAN", "program": "our DFT code", "energy_above_hull_meV_per_atom": 95, "magnetic_order": "ferromagnetic", "kind_of_order_is_decided_in_this_method": false}, "notes_on_the_results": {"notes": ["Part of Zr 4d lies far down, among the s bands, which pull its lower mark down to −7.2 eV, so that isn't given as a value.", "Part of Bi 6p lies far down, among the s bands, which pull its lower mark down to −6.4 eV, so that isn't given as a value.", "Within 1.5 eV of the Fermi level the density of states, per eV and atom and averaged over about 0.1 eV, is highest (1.02) at +0.65 eV. It stays above half of that from +0.12 to +0.93 eV. Within 1.5 eV of the Fermi level it is lowest (0.23) at +1.45 eV.", "The remaining notes are on the crystal's structure and ground state.", "The magnetic order is undecided, since a rougher run with opposed spins, which are slight within the atomic spheres, ended near or below parallel spins and wasn't followed up. DFT often gives a metal weak moments that the real one lacks, so this one's may not be real."]}, "run_times": {"this_property": ["Our DFT code, r²SCAN single point with density of states, 2 runs (7 atoms, 22×22×22 k-mesh for the density of states, spin-polarised): 1.9 min (12×12×12 k-mesh) and 2.4 min (18×18×18 k-mesh) on 16 vCPUs (Intel Xeon)."]}}